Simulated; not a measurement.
{"formula": "Na3Ca2YbBiSb2", "space_group": "Amm2", "property": "a calculation that gave no result", "of": {"calculation": "an absorption spectrum with spin–orbit coupling", "settings": {"gap": "HSE06", "wavelength": 589, "thickness": 500}}, "method": {"name": "an absorption spectrum with spin–orbit coupling, for the crystal as relaxed in r²SCAN+rVV10", "program": "dft"}, "notes": ["The remaining notes are on the crystal's structure and ground state.", "r²SCAN binds trivalent Yb too weakly, by about 0.6 eV for each Yb atom beyond its usual error, and divalent YbCl₂ by 0.4, in our tests against measurement. It also puts Yb's filled 4f levels too high, which narrows the gap of a compound of divalent Yb or closes it.", "The ground state's two gaps alone don't show whether spin–orbit coupling has inverted the bands.", "Without spin–orbit coupling, the gap in r²SCAN+rVV10 of a compound of Pb, Bi or Po can be far wider than the real one, as it is in PbTe and Bi₂Te₃.", "With spin–orbit coupling a gap in r²SCAN+rVV10 is usually too narrow, unless the bands are inverted, so it needn't be nearer the real one than the gap without."], "structure": {"cell": {"a": 4.686, "b": 13.768, "c": 7.995}, "sites": [["Na", "2a", 0, 0, 0], ["Na", "4d", 0, 0.1237, 0.3665], ["Ca", "4e", 0.5, 0.2104, 0.0331], ["Yb", "2b", 0.5, 0, 0.6614], ["Bi", "2b", 0.5, 0, 0.2476], ["Sb", "4d", 0, 0.1648, 0.7429]], "relaxed_in": "r²SCAN+rVV10", "starting_structure": "a calculated one from the Open Quantum Materials Database"}, "ground_state": {"method": "r²SCAN+rVV10", "program": "dft", "energy_above_hull_meV_per_atom": 28, "magnetic_order": "none"}, "notes_on_the_results": {"notes": ["With spin–orbit coupling r²SCAN's bands have no gap, against 0.13 eV without it, and a metal's spectrum with the coupling hasn't been set up here."]}, "run_times": {"this_calculation": ["r²SCAN single point, 2 runs (9 atoms): 19 s (45 k-points) and 29 s (144 k-points) on 4 vCPUs (Intel Xeon).", "r²SCAN single point with band energies (9 atoms, 96 k-points, bands at 102 k-points): 21 s on 16 vCPUs (Intel Xeon).", "r²SCAN single point with band energies (9 atoms, 96 k-points, bands at 16 k-points): 30 s on 4 vCPUs (Intel Xeon).", "r²SCAN+SOC single point with band energies (9 atoms, 60 k-points, with a search for the band edges over many further k-points): 23 s on 16 vCPUs (Intel Xeon).", "Together these used 17 vCPU-minutes."]}}